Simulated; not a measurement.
{"formula": "Ba3Bi2InO9", "space_group": "P-3m1", "property": "plasma frequency and Fermi velocity", "method": {"name": "r²SCAN", "program": "The DFT code and BoltzTraP2 26.3.1", "known_error": "In our tests on 28 metals, its plasma frequencies missed the measured ones by 13% in the median and were mostly too high, most of all in the magnets Fe and FeSn, at 1.7 and 2.6 times the measured."}, "notes": ["BoltzTraP2 interpolated the bands from 101 irreducible k-points. The sums over the Fermi surface are at 300 K, without spin–orbit coupling. The plasma frequency is Drude's, unscreened. All electrons are taken to have one mean free path λ, which isn't calculated. Correlations that make electrons heavier are left out."], "caution": "The crystal's structure or ground state is in some doubt; see the notes after the results.", "values": {"plasma_frequency_eV": 2.68, "rms_fermi_velocity_1e5_m_per_s": 8.78, "resistivity_times_mean_free_path_1e-16_ohm_m2": 59.8, "lowest_plasma_frequency_eV": 1.75, "highest_plasma_frequency_eV": 3.04, "resistivity_times_mean_free_path_along_best_axis_1e-16_ohm_m2": 46.4, "resistivity_times_mean_free_path_along_worst_axis_1e-16_ohm_m2": 143}, "structure": {"cell": {"a": 6.048, "c": 7.417}, "sites": [["Ba", "1a", 0, 0, 0], ["Ba", "2d", "1/3", "2/3", 0.338], ["Bi", "2d", "1/3", "2/3", 0.8274], ["In", "1b", 0, 0, 0.5], ["O", "3e", 0.5, 0, 0], ["O", "6i", 0.1667, 0.8333, 0.6678]], "relaxed_in": "r²SCAN", "starting_structure": "a calculated one from the Alexandria database"}, "ground_state": {"method": "r²SCAN", "program": "dft", "energy_above_hull_meV_per_atom": 0, "magnetic_order": "none"}, "notes_on_the_results": {"notes": ["The plasma frequency is 3.04 eV in the ab plane and 1.75 along c, with a root mean square of 2.68. On their own k-mesh, these sums have 0.056 states per eV and atom at the Fermi level.", "The resistivity times λ is 46.4 × 10⁻¹⁶ Ω m² in the ab plane and 143 along c, with a harmonic mean of 59.8.", "The remaining notes are on the crystal's structure and ground state.", "By the formula's charges, its Bi has a partly filled s shell, so in the real crystal those ions may split into two valences and open a gap. In our tests BaBiO₃, SrBiO₃ and BiO₂ were metals with one Bi site, but had gaps in lower forms with two."]}, "run_times": {"this_property": ["r²SCAN single point with band energies, 3 runs (15 atoms, 243 k-points): from 10 s (bands at 55 k-points) to 23 s (bands at 320 k-points) on 16 vCPUs (AMD EPYC), summing to 45 s.", "BoltzTraP2, band interpolation and Boltzmann transport, 2 runs (15 atoms, 1 band): 2 s (55 irreducible k-points) and 2 s (101 irreducible k-points) on 4 vCPUs (Intel Xeon).", "Together these used 12 vCPU-minutes."]}}